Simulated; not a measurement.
{"formula": "NpMoO4(OH)2", "space_group": "P-1", "property": "magnetic ground state among collinear orders", "method": {"name": "r²SCAN", "program": "dft", "known_error": "On compounds of Ce, Yb and the actinides in our tests, it told rightly whether a magnet has a net moment or is an antiferromagnet in 29 of 41, and gave moments to 30 of 43 that have no magnetic order."}, "notes": ["The moments are spins alone, and a site's is that within a sphere whose radius is about 0.4 of its atom's shortest bond.", "A label such as O2 counts that element's sites, in the structure's order.", "The values with spin–orbit coupling rest on a further run, with no atom moved and the spins started along c. All the others leave it out. A small change in an actinide's spin doesn't show that the coupling matters little.", "A partly filled 5f shell has several states in r²SCAN, and a calculation can end in one that is up to 0.1 eV per atom above the lowest, with another gap and another ranking of the magnetic orders.", "The moments on neptunium are the spins alone, without the orbital moment, which opposes the spin and is usually as large or larger. The real moments on neptunium, and their order, may be quite different, or they may vanish.", "r²SCAN puts the filled 5f levels of neptunium too high and the empty ones too low, so the real gap may be much wider than r²SCAN's, as it was by 1.5 to 2 eV in our tests of three dioxides.", "With spin–orbit coupling a gap in r²SCAN is usually too narrow, so it needn't be nearer the real one than the gap without."], "caution": "Some of these results are doubtful; see the notes after them.", "structure": {"cell": {"a": 4.999, "b": 5.044, "c": 5.642, "alpha": 64.67, "beta": 67.26, "gamma": 63.9}, "sites": [["Np", "1a", 0, 0, 0], ["Mo", "1h", 0.5, 0.5, 0.5], ["O", "2i", 0.1465, 0.4102, 0.7311], ["O", "2i", 0.2633, 0.8671, 0.2824], ["O", "2i", 0.4496, 0.7389, 0.735], ["H", "2i", 0.3733, 0.2076, 0.2918]], "relaxed_in": "r²SCAN", "starting_structure": "a calculated one from the Alexandria database"}, "values": {"magnetic_order": "ferromagnetic", "kind_of_order_is_decided_in_this_method": false, "net_moment_μB_per_formula_unit": 3.0, "magnetisation_T": 0.31, "site_moments_μB": {"Np": 2.47, "Mo": 0.09, "O2": -0.03}, "with_spin_orbit": {"sizes_of_spin_moments_μB": {"Np": 2.33}, "net_spin_moment_μB_per_formula_unit": 2.87}, "without_it_on_the_same_k_points": {"sizes_of_spin_moments_μB": {"Np": 2.47}, "net_spin_moment_μB_per_formula_unit": 3.0}, "list_of_orders": [{"order": "parallel spins", "energy_meV_per_magnetic_atom": 0}, {"order": "spins opposed in none of the Np–Np pairs at 5.00 Å, all at 5.04 Å and none at 5.64 Å", "energy_meV_per_magnetic_atom": 0.8}, {"order": "spins opposed in all of the Np–Np pairs at 5.00 Å, all at 5.04 Å and all at 5.64 Å", "energy_meV_per_magnetic_atom": 1.2}, {"order": "spins opposed in all of the Np–Np pairs at 5.00 Å, none at 5.04 Å and none at 5.64 Å", "energy_meV_per_magnetic_atom": 1.3}]}, "ground_state": {"method": "r²SCAN", "program": "dft", "energy_above_hull_meV_per_atom": 111}, "notes_on_the_results": {"notes": ["By their coarse meshes of k-points, the list's energies can be several meV off.", "The magnetic order is undecided, since the lowest states are too close to rank with confidence. One of them has opposed spins and no net moment, and the values are for another.", "This is the lowest state found from ten collinear starts. The list's distances and energies, per Np, are from rougher runs with fewer k-points, on the structure relaxed from parallel spins. With the full k-points, and relaxed only where that promised a gain, the best other state lies 0.8 meV per Np higher. The gap depends on the order: in r²SCAN and on the same k-points, another state, with opposed spins and no net moment, has a gap that is 0.18 eV wider. The list leaves out further states, from +1.3 up."]}}